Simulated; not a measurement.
{"material": "amorphous Sc₀.₈B₀.₂O₁.₅ on GaN", "family": "amorphous insulators on GaN and silicon carbide", "design": {"channel": "GaN", "host": "Sc", "guest": "B", "share": 0.2, "nitrogen": 0}, "what": "one cell of amorphous Sc₀.₈B₀.₂O₁.₅", "formula": "Sc35B9O66", "method": "Quenched from the melt with the learned potential PET-MAD, which also gave the vibrations, and relaxed with its cell in r²SCAN (our DFT code). The gap with vibrations is from one snapshot, so its difference from the gap at rest is noisy. A gap is at Γ. It passes over one filled level for every 20 anions, and up to as many empty ones that are spread over fewer than ten atoms. The number of empty levels that are passed over is 0 in r²SCAN, 0 in HSE06, and in dielectric-dependent PBE0 0 at rest and 1 in the snapshot. So those four gaps may not all end on the same level. With no empty level passed over in each, and the same filled ones, the gaps would be 4.44, 5.69, 6.57 and 6.15 eV. Our DFT code is version 0.2.0, and VASP is version 6.6.1, in our patched build r10. PET-MAD gives forces in two ways, as the gradient of its energy and by a quicker direct prediction, which needn't agree with it. This cell was quenched with the gradient, and the glasses in the method's own check against measurements with the direct forces. The optical permittivity is from r²SCAN in VASP.", "check_against_measurements": {"summary": "Barriers for holes were compared with 18 photoemission values from three groups, mostly of simple oxides on GaN. A change of insulator within one group's values was 0.63 eV off, against 1.03 eV for predicting no change, but among the metal oxides alone it was hardly better than predicting no change. Barriers for electrons failed the same check (1.6 eV off, no better than no change), and oxynitrides, the interface's own dipole and the other properties are unchecked.", "properties": {"barrier for holes": {"bar": "missed, with an error in a change of 0.63 eV, where 0.5 was allowed and predicting no change gives 1.03", "least_change_taken_as_resolved": "0.65 eV"}}, "failed": {"barrier for electrons": "an error in a change of 1.63 eV, against a bar of 0.50 and 1.60 for predicting no change"}}, "known_limit": "Against 12 measured cases on GaN and SiC, ten of this method's conduction edges were within about 0.8 eV, as often high as low. MgO's was about 3 eV too low, and that of an oxide of Al and Ti 1.5 eV too high. So a change in the barrier for electrons between insulators was no better than predicting none.", "caveats": ["By our own rule, a cell is partly crystallised if its cations' strongest Bragg peak is over half a perfect crystal's. Glassy ones have 0.15 to 0.4 of it, and some lie between.", "The hybrid's gaps of these glasses can miss those of real films by about 2 eV either way. Silica's is 9.9 eV against a measured 8.9 (Afanas'ev and Stesmans, 2000), and MgO's barriers on GaN are 2.3 eV for holes and 0.1 for electrons, against a measured 1.2 and 2.8 (Supardan and colleagues, 2019)."], "quench_ps": 14.4, "partly_crystallised": false, "density_g_cm3": 3.397, "optical_permittivity_zz": 3.83, "gap_ev": {"r2scan": 4.436, "hse06": 5.686, "dielectric_dependent_pbe0": 6.573, "dielectric_dependent_pbe0_with_vibrations": 6.376}, "cations": {"B": {"anions_around": 3.0, "median_bond_angstrom": 1.371}, "Sc": {"anions_around": 5.914, "median_bond_angstrom": 2.101}}, "largest_force_left_ev_angstrom": 0.043, "structure_from_learned_potential": {"lattice_angstrom": [[11.002, 0.0, 0.0], [0.0, 11.002, 0.0], [0.0, 0.0, 11.002]], "sites_fractional": [["B", 0.6904, 0.0341, 0.0474], ["O", 0.8098, 0.4954, 0.4174], ["O", 0.1297, 0.1014, 0.3519], ["Sc", 0.7374, 0.7246, 0.9545], ["O", 0.3575, 0.4738, 0.176], ["Sc", 0.4207, 0.7817, 0.9289], ["O", 0.1635, 0.565, 0.8669], ["O", 0.9598, 0.098, 0.5681], ["Sc", 0.6701, 0.5929, 0.344], ["O", 0.0934, 0.6433, 0.0947], ["O", 0.4858, 0.1606, 0.9596], ["O", 0.7843, 0.7321, 0.3197], ["O", 0.0906, 0.7284, 0.662], ["Sc", 0.2032, 0.4695, 0.4315], ["O", 0.0099, 0.3641, 0.7366], ["Sc", 0.5876, 0.6555, 0.692], ["Sc", 0.7334, 0.4283, 0.0779], ["Sc", 0.079, 0.7239, 0.4598], ["Sc", 0.8205, 0.1453, 0.2453], ["O", 0.6148, 0.0356, 0.1448], ["Sc", 0.8967, 0.7307, 0.6958], ["O", 0.3883, 0.9439, 0.019], ["O", 0.9779, 0.1369, 0.9241], ["Sc", 0.2461, 0.5006, 0.029], ["O", 0.061, 0.7973, 0.2888], ["Sc", 0.4543, 0.368, 0.2824], ["O", 0.5137, 0.0604, 0.7677], ["Sc", 0.0061, 0.1621, 0.738], ["O", 0.8347, 0.8759, 0.823], ["Sc", 0.1794, 0.7963, 0.1504], ["O", 0.1169, 0.3208, 0.3521], ["O", 0.8102, 0.0079, 0.0728], ["Sc", 0.4977, 0.5887, 0.1173], ["Sc", 0.4783, 0.4359, 0.8486], ["Sc", 0.9479, 0.6658, 0.217], ["O", 0.2889, 0.0405, 0.6086], ["B", 0.0893, 0.2087, 0.3041], ["B", 0.485, 0.1633, 0.4133], ["O", 0.8541, 0.5481, 0.6256], ["O", 0.0833, 0.9836, 0.79], ["O", 0.6232, 0.4897, 0.7499], ["O", 0.6573, 0.0386, 0.9238], ["B", 0.115, 0.3614, 0.6709], ["O", 0.8591, 0.7718, 0.0865], ["O", 0.7912, 0.2592, 0.115], ["Sc", 0.7469, 0.8684, 0.1984], ["B", 0.8007, 0.4774, 0.5392], ["O", 0.5849, 0.7835, 0.834], ["O", 0.5897, 0.3485, 0.9686], ["O", 0.6061, 0.4657, 0.2267], ["B", 0.5132, 0.9254, 0.4403], ["B", 0.5304, 0.2592, 0.0266], ["O", 0.3379, 0.9482, 0.2601], ["Sc", 0.8206, 0.4022, 0.759], ["O", 0.6005, 0.8973, 0.3557], ["O", 0.4431, 0.8407, 0.494], ["Sc", 0.9625, 0.2759, 0.0331], ["O", 0.4411, 0.3316, 0.6958], ["O", 0.5027, 0.2522, 0.1445], ["O", 0.9282, 0.8268, 0.5212], ["O", 0.1576, 0.8967, 0.4847], ["Sc", 0.405, 0.0876, 0.1442], ["Sc", 0.938, 0.4007, 0.3196], ["O", 0.2614, 0.1686, 0.0682], ["O", 0.5615, 0.2531, 0.4466], ["O", 0.7133, 0.011, 0.579], ["Sc", 0.4693, 0.8312, 0.2109], ["O", 0.163, 0.4625, 0.6131], ["Sc", 0.1868, 0.8992, 0.6724], ["Sc", 0.3415, 0.179, 0.7023], ["O", 0.7379, 0.3741, 0.5788], ["O", 0.7165, 0.776, 0.6322], ["O", 0.0422, 0.5554, 0.3679], ["O", 0.4079, 0.6248, 0.6673], ["O", 0.002, 0.2084, 0.2125], ["Sc", 0.7911, 0.1783, 0.5559], ["O", 0.8784, 0.4987, 0.1763], ["Sc", 0.2301, 0.9886, 0.9299], ["B", 0.5478, 0.0867, 0.8798], ["O", 0.169, 0.251, 0.6574], ["Sc", 0.5442, 0.4028, 0.568], ["O", 0.2879, 0.8386, 0.8187], ["Sc", 0.0018, 0.5453, 0.9535], ["O", 0.3514, 0.7268, 0.1102], ["O", 0.3892, 0.183, 0.3353], ["O", 0.8248, 0.2184, 0.73], ["O", 0.6562, 0.578, 0.0122], ["Sc", 0.7583, 0.8652, 0.4728], ["O", 0.3941, 0.4501, 0.4413], ["O", 0.5933, 0.5812, 0.5121], ["Sc", 0.4202, 0.6521, 0.4708], ["O", 0.4999, 0.6711, 0.2983], ["O", 0.8631, 0.4083, 0.9383], ["O", 0.2574, 0.1605, 0.8601], ["O", 0.0922, 0.4006, 0.0337], ["Sc", 0.0008, 0.9852, 0.4353], ["O", 0.8427, 0.2476, 0.3877], ["O", 0.1058, 0.9137, 0.0354], ["B", 0.2811, 0.2317, 0.9618], ["O", 0.4145, 0.5823, 0.941], ["O", 0.3266, 0.3467, 0.9462], ["Sc", 0.2829, 0.018, 0.4252], ["O", 0.8744, 0.639, 0.8533], ["O", 0.4844, 0.0475, 0.4642], ["O", 0.6052, 0.7902, 0.097], ["Sc", 0.9509, 0.9585, 0.9437], ["O", 0.2425, 0.6451, 0.4714], ["Sc", 0.2244, 0.6132, 0.7093], ["Sc", 0.6782, 0.9324, 0.7409], ["O", 0.8411, 0.9796, 0.3339]]}, "structure_after_r2scan": {"lattice_angstrom": [[10.8, 0.055, 0.096], [0.055, 11.218, 0.015], [0.096, 0.015, 11.003]], "sites_fractional": [["B", 0.6932, 0.0364, 0.0491], ["O", 0.8217, 0.499, 0.4285], ["O", 0.1303, 0.1039, 0.3511], ["Sc", 0.737, 0.7298, 0.9625], ["O", 0.3387, 0.474, 0.1917], ["Sc", 0.4222, 0.7806, 0.929], ["O", 0.1685, 0.5467, 0.852], ["O", 0.9539, 0.104, 0.5658], ["Sc", 0.6857, 0.585, 0.3343], ["O", 0.0965, 0.6386, 0.0792], ["O", 0.4931, 0.1688, 0.9549], ["O", 0.7933, 0.7315, 0.3194], ["O", 0.0936, 0.7285, 0.6607], ["Sc", 0.2031, 0.471, 0.4183], ["O", 0.0009, 0.3621, 0.7319], ["Sc", 0.5991, 0.647, 0.6918], ["Sc", 0.727, 0.4312, 0.0792], ["Sc", 0.0841, 0.7284, 0.4539], ["Sc", 0.8148, 0.1469, 0.2446], ["O", 0.6182, 0.053, 0.1478], ["Sc", 0.898, 0.7349, 0.6977], ["O", 0.3938, 0.9456, 0.0147], ["O", 0.9771, 0.1388, 0.9193], ["Sc", 0.2371, 0.4953, 0.0323], ["O", 0.07, 0.7892, 0.2803], ["Sc", 0.4471, 0.3633, 0.2849], ["O", 0.5167, 0.0612, 0.7685], ["Sc", 0.0017, 0.1628, 0.7331], ["O", 0.8366, 0.8774, 0.8193], ["Sc", 0.1779, 0.7914, 0.1346], ["O", 0.1156, 0.3194, 0.3506], ["O", 0.8156, 0.0114, 0.073], ["Sc", 0.4848, 0.5815, 0.1268], ["Sc", 0.4637, 0.4383, 0.8493], ["Sc", 0.9523, 0.6607, 0.2133], ["O", 0.289, 0.04, 0.6076], ["B", 0.0885, 0.2091, 0.3027], ["B", 0.4908, 0.1578, 0.4307], ["O", 0.838, 0.553, 0.639], ["O", 0.0851, 0.986, 0.7846], ["O", 0.6192, 0.4829, 0.7569], ["O", 0.6584, 0.0339, 0.9263], ["B", 0.1079, 0.3588, 0.6631], ["O", 0.8694, 0.7741, 0.086], ["O", 0.7889, 0.265, 0.1169], ["Sc", 0.7627, 0.8707, 0.2003], ["B", 0.7983, 0.4818, 0.5482], ["O", 0.5874, 0.775, 0.8351], ["O", 0.5799, 0.3608, 0.9745], ["O", 0.5974, 0.4568, 0.2322], ["B", 0.5138, 0.9203, 0.438], ["B", 0.5246, 0.2662, 0.0264], ["O", 0.3544, 0.9577, 0.261], ["Sc", 0.8068, 0.3936, 0.7616], ["O", 0.6059, 0.8931, 0.3545], ["O", 0.4393, 0.8364, 0.4868], ["Sc", 0.9587, 0.2738, 0.0305], ["O", 0.4302, 0.3366, 0.6981], ["O", 0.4894, 0.2548, 0.1429], ["O", 0.9324, 0.8289, 0.5199], ["O", 0.1611, 0.8968, 0.4802], ["Sc", 0.4113, 0.0841, 0.1392], ["Sc", 0.9343, 0.3981, 0.3204], ["O", 0.2602, 0.1611, 0.0642], ["O", 0.5695, 0.237, 0.4795], ["O", 0.7152, 0.0067, 0.5799], ["Sc", 0.4793, 0.8314, 0.2128], ["O", 0.1529, 0.4563, 0.5999], ["Sc", 0.1926, 0.8963, 0.6712], ["Sc", 0.3408, 0.1805, 0.6958], ["O", 0.7377, 0.3765, 0.5805], ["O", 0.7162, 0.7776, 0.6314], ["O", 0.0487, 0.5562, 0.3558], ["O", 0.4141, 0.6181, 0.6675], ["O", 0.0009, 0.2093, 0.2113], ["Sc", 0.777, 0.1797, 0.5559], ["O", 0.8546, 0.506, 0.1948], ["Sc", 0.2357, 0.9937, 0.925], ["B", 0.5525, 0.0889, 0.8795], ["O", 0.1658, 0.2507, 0.6541], ["Sc", 0.5403, 0.4035, 0.5707], ["O", 0.2934, 0.844, 0.8193], ["Sc", 0.0027, 0.5404, 0.9348], ["O", 0.3586, 0.7323, 0.1141], ["O", 0.3959, 0.1888, 0.3554], ["O", 0.8122, 0.2156, 0.7314], ["O", 0.6523, 0.5901, 0.0335], ["Sc", 0.7595, 0.8634, 0.473], ["O", 0.3996, 0.4489, 0.4441], ["O", 0.6011, 0.5783, 0.5093], ["Sc", 0.4285, 0.6492, 0.4688], ["O", 0.5107, 0.6696, 0.2951], ["O", 0.8582, 0.4115, 0.9384], ["O", 0.2603, 0.164, 0.8564], ["O", 0.0812, 0.403, 0.0385], ["Sc", 0.0005, 0.9906, 0.4395], ["O", 0.8333, 0.2494, 0.3853], ["O", 0.1082, 0.9161, 0.0284], ["B", 0.28, 0.2288, 0.9616], ["O", 0.4054, 0.579, 0.951], ["O", 0.3216, 0.3434, 0.9535], ["Sc", 0.2858, 0.0201, 0.4234], ["O", 0.8749, 0.6466, 0.8564], ["O", 0.489, 0.0389, 0.4659], ["O", 0.6197, 0.8165, 0.0957], ["Sc", 0.9531, 0.9616, 0.9373], ["O", 0.2451, 0.6392, 0.4782], ["Sc", 0.2235, 0.6015, 0.691], ["Sc", 0.6757, 0.9295, 0.7406], ["O", 0.8451, 0.9836, 0.3339]]}, "run_times": ["r²SCAN and HSE06 on the channel's crystal in our DFT code (4 atoms): 11 s on 16 vCPUs (Intel Xeon).", "melt and quench of the insulator on the channel with PET-MAD, 10 runs (292 atoms): 1,120 to 2,130 s each on 16 vCPUs (AMD EPYC, Intel Xeon).", "r²SCAN relaxation of the stack in our DFT code, 10 runs (382 atoms): 392 to 1,082 s each on 16 vCPUs (AMD EPYC, Intel Xeon).", "melt, quench and vibrations of the glass with PET-MAD, on its energy's gradient, 6 runs (110 atoms): 3,380 to 3,686 s each on 4 vCPUs (AMD EPYC).", "r²SCAN relaxation of the glass in our DFT code, 6 runs (110 atoms): 105 to 406 s each on 16 vCPUs (AMD EPYC, Intel Xeon).", "levels of the glass in our DFT code, once with HSE06 and twice with dielectric-dependent PBE0, 6 runs (110 atoms): 232 to 527 s each on 16 vCPUs (AMD EPYC, Intel Xeon)."]}